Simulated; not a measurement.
{"formula": "YInS3", "space_group": "P2_1/m", "property": "band gap under pressure", "method": {"name": "r²SCAN+rVV10, from cells of slightly less and more volume with the shape and atoms relaxed, at 0 K", "program": "dft", "known_error": "In our tests of r²SCAN on nine mostly stiff crystals without moments, the gap's dE/d ln V was on average 1.0 eV from the measured one and its dE/dP 7 meV per GPa, though a soft crystal's error per GPa can be many times that."}, "notes": ["The remaining notes are on the crystal's structure and ground state.", "The gap in r²SCAN+rVV10 is typically 20 to 30% too narrow, by our tests."], "caution": "Some of these results are doubtful; see the notes after them.", "values": {"gap_slope_with_pressure_meV_per_GPa": null, "gap_slope_with_log_volume_eV": null, "least_direct_gap_slope_with_log_volume_eV": 0.13, "hydrostatic_bulk_modulus_GPa": 38.3}, "structure": {"cell": {"a": 6.703, "b": 4.049, "c": 10.337, "beta": 103.45}, "sites": [["Y", "2e", 0.0178, 0.25, 0.334], ["In", "2e", 0.479, 0.25, 0.8231], ["S", "2e", 0.2149, 0.25, 0.5923], ["S", "2e", 0.6863, 0.25, 0.107], ["S", "2e", 0.8098, 0.25, 0.7706]], "relaxed_in": "r²SCAN+rVV10", "starting_structure": "a calculated one from the Alexandria database"}, "ground_state": {"method": "r²SCAN+rVV10", "program": "dft", "energy_above_hull_meV_per_atom": 81, "band_gap_eV": 2.37, "magnetic_order": "none"}, "notes_on_the_results": {"notes": ["With 2% less and more volume (steps of 0.02 in ln V), and the shape and atoms relaxed, the pressure changes by +0.77 and −0.76 GPa, which is a bulk modulus of 38.3 GPa. Each 1% of volume changes a by 0.51%, b by 0.30% and c by 0.25%, and the angles too.", "The r²SCAN+rVV10 gap changes by +29 meV when squeezed and by −8 meV when stretched. Those make no single slope. The squeezed side alone gives a dE/d ln V of −1.45 eV and the stretched side −0.42, and neither counts as a result.", "The least direct gap changes by −4 meV when squeezed and by +1 meV when stretched, so its dE/d ln V is 0.13 eV and its dE/dP is −3.5 meV per GPa. The two sides differ, so that slope is rough.", "A slope of under 1 eV in the volume is within the method's error, so even its sign is unsure."]}, "run_times": {"this_property": ["r²SCAN+rVV10 relaxation in a fixed cell, 9 runs (10 atoms, 144 k-points): from 7 s (1 step) to 23 s (6 steps) on 16 vCPUs (AMD EPYC), summing to 2.4 min.", "r²SCAN+rVV10 single point with band energies, 3 runs (10 atoms, 36 k-points, bands at 47 k-points): 5 to 7 s each on 16 vCPUs (AMD EPYC), summing to 19 s.", "Together these used 44 vCPU-minutes."]}}